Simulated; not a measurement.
{"formula": "Cs3Al2As3", "space_group": "P2_1/m", "property": "electric field gradients and quadrupole couplings", "method": {"name": "r²SCAN+rVV10", "program": "dft", "known_error": "In our tests on 74 crystals, 83 quadrupole couplings of various elements lay typically 10% from the measured ones, and within 25% four times in five, though small ones can be far off."}, "notes": ["The gradients are for atoms at rest. Vzz is the tensor's principal value of largest size. A coupling is the size of eQVzz/h, for the isotope's tabulated quadrupole moment Q (Stone, IAEA, INDC(NDS)-0833, 2021). A site's number counts its element's sites in the structure's order.", "The remaining notes are on the crystal's structure and ground state.", "The gap in r²SCAN+rVV10 is typically 20 to 30% too narrow, by our tests."], "caution": "Some of these results are doubtful; see the notes after them.", "structure": {"cell": {"a": 8.093, "b": 6.022, "c": 10.904, "beta": 109.52}, "sites": [["Cs", "2e", 0.0284, 0.25, 0.1454], ["Cs", "2e", 0.3482, 0.25, 0.9396], ["Cs", "2e", 0.9632, 0.25, 0.5957], ["Al", "4f", 0.49, 0.0002, 0.3498], ["As", "2e", 0.3262, 0.25, 0.4638], ["As", "2e", 0.6704, 0.25, 0.2703], ["As", "2e", 0.7083, 0.25, 0.8128]], "relaxed_in": "r²SCAN+rVV10", "starting_structure": "a guess, made by putting other elements into another crystal's structure, and relaxing or resizing it with learned potentials"}, "values": {"sites": {"Cs1": {"Vzz_1e21_V_per_m2": -8.9, "asymmetry": 0.19, "isotope": "133Cs", "quadrupole_coupling_size_MHz": 0.738, "highest_NQR_line_MHz": 0.158}, "Cs2": {"Vzz_1e21_V_per_m2": -7.31, "asymmetry": 0.86, "isotope": "133Cs", "quadrupole_coupling_size_MHz": 0.606, "highest_NQR_line_MHz": 0.12}, "Cs3": {"Vzz_1e21_V_per_m2": -8.7, "asymmetry": 0.42, "isotope": "133Cs", "quadrupole_coupling_size_MHz": 0.722, "highest_NQR_line_MHz": 0.152}, "Al": {"Vzz_1e21_V_per_m2": -1.85, "asymmetry": 0.69, "isotope": "27Al", "quadrupole_coupling_size_MHz": 6.55, "highest_NQR_line_MHz": 1.82}, "As1": {"Vzz_1e21_V_per_m2": -5.83, "asymmetry": 0.39, "Vzz_axis": "at 57° to its shortest bond (to Al)", "isotope": "75As", "quadrupole_coupling_size_MHz": 43.8, "highest_NQR_line_MHz": 22.4}, "As2": {"Vzz_1e21_V_per_m2": -8.75, "asymmetry": 0.18, "Vzz_axis": "at 90° to its shortest bond (to Al)", "isotope": "75As", "quadrupole_coupling_size_MHz": 65.8, "highest_NQR_line_MHz": 33.1}, "As3": {"Vzz_1e21_V_per_m2": -9.0, "asymmetry": 0.03, "Vzz_axis": "at 89° to its shortest bond (to Al)", "isotope": "75As", "quadrupole_coupling_size_MHz": 67.6, "highest_NQR_line_MHz": 33.8}}}, "ground_state": {"method": "r²SCAN+rVV10", "program": "dft", "energy_above_hull_meV_per_atom": 0, "magnetic_order": "none"}, "notes_on_the_results": {"notes": ["By Löwdin's projections, As1's p orbital along the axis of Vzz holds 1.37 electrons, and the two across it 1.25 each on average; As2's p orbital along the axis of Vzz holds 1.41 electrons, and the two across it 1.26 each on average; As3's p orbital along the axis of Vzz holds 1.42 electrons, and the two across it 1.25 each on average. These counts move charge from anions to cations, so they compare only between sites with like neighbours, and to about 0.03 electron. In our tests an imbalance of under 0.2 electron followed the gradient poorly.", "Where the asymmetry is near 1, Vzz's sign and axis say little."]}, "run_times": {"this_property": ["r²SCAN+rVV10 single point with electric field gradients (16 atoms, 72 k-points): 13 s on 16 vCPUs (Intel Xeon).", "r²SCAN+rVV10 single point (16 atoms, 72 k-points): 18 s on 16 vCPUs (Intel Xeon).", "Together these used 8.3 vCPU-minutes."]}}